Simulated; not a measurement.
{"formula": "Sr3MoO6", "space_group": "P2_1/c", "property": "Raman spectrum", "method": {"name": "harmonic modes at Γ, from force constants, Born charges and Raman tensors by perturbation theory in r²SCAN, with Placzek's formula for a powder's areas at 532 nm and 300 K, off resonance", "program": "The DFT code, with our own scripts for the modes, their symmetries and their areas", "known_error": "In our tests on 40 insulators, half of 110 measured Raman lines were met within 1.4%, and nine in ten within 7%; the line of largest area was the one that is measured strongest in 8 of 10 crystals (whose spectra we took from memory), and no efficiency was set against a measured one."}, "notes": ["Strongest means of largest area. Widths aren't calculated, and a narrow line may stand taller.", "Only a few kinds of bond are examined in naming a mode's motion, so it may also stretch others.", "Wavevectors q are in the reciprocal axes of the conventional cell.", "The remaining notes are on the crystal's structure and ground state.", "The gap in r²SCAN is typically 20 to 30% too narrow, by our tests."], "caution": "Some of these results are doubtful; see the notes after them.", "values": {"lines_allowed_by_symmetry": 24, "strongest_line_cm-1": 767, "strongest_line_percent_of_area": 43, "strongest_line_efficiency_1e-9_per_cm_per_sr": 330, "total_efficiency_1e-9_per_cm_per_sr": 780, "lines": [{"frequency_cm-1": 93, "symmetry": "Ag", "area_percent_of_strongest": 12, "kinetic_energy_and_motion": "Sr 82%, O 18%"}, {"frequency_cm-1": 104, "symmetry": "Bg", "area_percent_of_strongest": "<1", "kinetic_energy_and_motion": "Sr 73%, O 27%"}, {"frequency_cm-1": 112, "symmetry": "Ag", "area_percent_of_strongest": 5, "kinetic_energy_and_motion": "Sr 54%, O 46%"}, {"frequency_cm-1": 127, "symmetry": "Ag", "area_percent_of_strongest": 4, "kinetic_energy_and_motion": "Sr 97%"}, {"frequency_cm-1": 133, "symmetry": "Bg", "area_percent_of_strongest": "<1", "kinetic_energy_and_motion": "Sr 86%"}, {"frequency_cm-1": 151, "symmetry": "Bg", "area_percent_of_strongest": 10, "kinetic_energy_and_motion": "Sr 89%"}, {"frequency_cm-1": 167, "symmetry": "Bg", "area_percent_of_strongest": 2, "kinetic_energy_and_motion": "O 76%, Sr 24%; turns MoO₆ groups"}, {"frequency_cm-1": 186, "symmetry": "Ag", "area_percent_of_strongest": 6, "kinetic_energy_and_motion": "O 54%, Sr 46%"}, {"frequency_cm-1": 204, "symmetry": "Ag", "area_percent_of_strongest": 3, "kinetic_energy_and_motion": "O 84%, Sr 16%; turns MoO₆ groups"}, {"frequency_cm-1": 205, "symmetry": "Bg", "area_percent_of_strongest": "<1", "kinetic_energy_and_motion": "O 88%; turns MoO₆ groups"}, {"frequency_cm-1": 244, "symmetry": "Bg", "area_percent_of_strongest": "<1", "kinetic_energy_and_motion": "O 87%; turns MoO₆ groups"}, {"frequency_cm-1": 261, "symmetry": "Ag", "area_percent_of_strongest": "<1", "kinetic_energy_and_motion": "O 95%; turns MoO₆ groups"}, {"frequency_cm-1": 397, "symmetry": "Ag", "area_percent_of_strongest": 6, "kinetic_energy_and_motion": "O 99%; bends MoO₆ groups"}, {"frequency_cm-1": 409, "symmetry": "Bg", "area_percent_of_strongest": 3, "kinetic_energy_and_motion": "O 99%; bends MoO₆ groups"}, {"frequency_cm-1": 430, "symmetry": "Ag", "area_percent_of_strongest": 17, "kinetic_energy_and_motion": "O 100%; bends MoO₆ groups"}, {"frequency_cm-1": 437, "symmetry": "Bg", "area_percent_of_strongest": 14, "kinetic_energy_and_motion": "O 100%; bends MoO₆ groups"}, {"frequency_cm-1": 439, "symmetry": "Ag", "area_percent_of_strongest": 19, "kinetic_energy_and_motion": "O 100%; bends MoO₆ groups"}, {"frequency_cm-1": 458, "symmetry": "Bg", "area_percent_of_strongest": 3, "kinetic_energy_and_motion": "O 100%; bends MoO₆ groups"}, {"frequency_cm-1": 517, "symmetry": "Ag", "area_percent_of_strongest": 6, "kinetic_energy_and_motion": "O 100%; stretches Mo–O antisymmetrically"}, {"frequency_cm-1": 542, "symmetry": "Bg", "area_percent_of_strongest": 12, "kinetic_energy_and_motion": "O 100%; stretches Mo–O antisymmetrically"}, {"frequency_cm-1": 545, "symmetry": "Ag", "area_percent_of_strongest": 6, "kinetic_energy_and_motion": "O 100%; stretches Mo–O antisymmetrically"}, {"frequency_cm-1": 629, "symmetry": "Bg", "area_percent_of_strongest": 2, "kinetic_energy_and_motion": "O 99%; stretches Mo–O antisymmetrically"}, {"frequency_cm-1": 765, "symmetry": "Bg", "area_percent_of_strongest": "<1", "kinetic_energy_and_motion": "O 100%; stretches Mo–O symmetrically"}, {"frequency_cm-1": 767, "symmetry": "Ag", "area_percent_of_strongest": 100, "kinetic_energy_and_motion": "O 100%; stretches Mo–O symmetrically"}], "optical_modes_by_where_symmetry_allows_them": {"Raman": "12Ag + 12Bg", "infrared": "17Au + 16Bu"}, "mean_electronic_permittivity": 4.2}, "structure": {"cell": {"a": 5.809, "b": 6.07, "c": 10.154, "beta": 124.84}, "sites": [["Sr", "2a", 0, 0, 0], ["Sr", "4e", 0.2598, 0.0532, 0.7453], ["Mo", "2d", 0.5, 0, 0.5], ["O", "4e", 0.1805, 0.0465, 0.2828], ["O", "4e", 0.2752, 0.6727, 0.0449], ["O", "4e", 0.3989, 0.2369, 0.0646]], "relaxed_in": "r²SCAN", "starting_structure": "a calculated one from the Alexandria database"}, "ground_state": {"method": "r²SCAN", "program": "dft", "energy_above_hull_meV_per_atom": 13, "magnetic_order": "none"}, "notes_on_the_results": {"notes": ["In the vibration at 767 cm⁻¹, with the largest move of an atom taken as 0.1 Å, the first-order changes of length include +0.09 to +0.10 Å for Mo–O (1.92 to 1.94 Å long) and −0.09 to 0.00 Å for Sr–O (2.42 to 2.90 Å long, and changing most at 2.42).", "For the three strongest lines, the sites with at least 15% of the kinetic energy are: O2 (39%), O1 (33%) and O3 (28%) in the Ag line at 767 cm⁻¹; O2 (54%), O1 (25%) and O3 (20%) in the Ag line at 439 cm⁻¹; O3 (38%), O1 (37%) and O2 (25%) in the Ag line at 430 cm⁻¹. An element's sites are numbered in the structure's order.", "With a least direct gap of only 2.87 eV in r²SCAN, the Raman strengths are rough, and in our test a gap of 1.2 eV gave ZnO the wrong strongest line. They grow fast as a gap narrows, so any error in the gap shows in them, and a laser of 2.33 eV that is near the real gap, or above it, gives other strengths, by resonance.", "Its harmonic spectrum, by frozen waves, has a mode of 19i cm⁻¹ at q = (1/2, 0, 0), so the crystal may distort at 0 K, and all of this is for the undistorted structure.", "The remaining notes are on the crystal's structure and ground state.", "The crystal lies 13 meV per atom above another structure of this formula, one built by analogy with a form of Sr₃WO₆, in space group P1."]}, "run_times": {"this_property": ["r²SCAN DFPT Γ-point phonons, permittivity and Born charges with their ground state (20 atoms, 60 k-points, further k-points of its own for the field's response): 72 s on 16 vCPUs (AMD EPYC).", "r²SCAN DFPT Raman tensors and χ⁽²⁾ with their ground state (20 atoms, 48 k-points, further k-points of its own for the field's response): 1.9 min on 16 vCPUs (AMD EPYC).", "Together these used 50 vCPU-minutes."]}}